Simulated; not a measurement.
{"formula": "NiRh2Sn4", "space_group": "C2/m", "property": "orbital make-up of the electronic states", "method": {"name": "r²SCAN, with Löwdin's projections of the states", "program": "our DFT code", "known_error": "In our tests on 61 crystals, our DFT code and VASP agreed within 0.05 eV on a centre and 1 point on a share nine times in ten, but another choice of orbitals often changes a share by 10 to 60% of itself, and typically moves a centre by 0.1 eV, or by 0.3 for an early metal's d and 0.7 for a metal's p."}, "notes": ["Our DFT code projects the states on free atoms' orbitals, made orthogonal by Löwdin's method, and our own script averages over energy, so counts and shares are approximate.", "A shell's centre is the mean energy of the middle 80% of its filled states, over all its element's atoms, and its marks are the means around their 10% and 90% points. Its count includes its share of the bonds, so a formally empty shell has one too.", "Energies are from the Fermi level, and states are counted down to −12 eV, or −17 for Sn 5s and Sn 5p. A shell may have gaps between its marks, so its centre is a mean and needn't be a level. Weight in a distant band can pull a mark far out, and the centre too.", "Densities of states are of both spins, and are converged to about 5%, except beside narrow peaks and in dips. Those at the Fermi level are averaged over about 0.1 eV, so beside a steep edge they take in its tail.", "The rest of the states lies in shells that aren't named, such as most elements' outer s, or in no orbital, as between the atoms. Most metals' empty p shells aren't projected on, so their neighbours' counts and shares take in part of that weight.", "These states are calculated without spin–orbit coupling, which would split Sn 5p."], "structure": {"cell": {"a": 13.196, "b": 3.591, "c": 6.486, "beta": 117.8}, "sites": [["Ni", "2a", 0, 0, 0], ["Rh", "4i", 0.2469, 0, 0.2927], ["Sn", "4i", 0.0982, 0, 0.4561], ["Sn", "4i", 0.3642, 0, 0.0422]], "relaxed_in": "r²SCAN", "starting_structure": "a calculated one from the Alexandria database"}, "values": {"filled_shells": {"Ni 3d": {"electrons_per_atom": 8.9, "centre_eV": -1.77, "lower_mark_eV": -3.0, "upper_mark_eV": -0.9}, "Rh 4d": {"electrons_per_atom": 8.5, "centre_eV": -2.42, "lower_mark_eV": -4.5, "upper_mark_eV": -0.9}, "Sn 5s": {"electrons_per_atom": 1.5, "centre_eV": -7.3, "lower_mark_eV": -9.7, "upper_mark_eV": -2.7}, "Sn 5p": {"electrons_per_atom": 2.5, "centre_eV": -3.18, "lower_mark_eV": -7.2, "upper_mark_eV": -0.7}}, "states_at_the_fermi_level_per_eV_per_atom": 0.38, "mean_states_per_eV_per_atom_in_ranges_from_the_fermi_level": {"−1.5 to 0 eV": 0.95, "−0.3 to 0 eV": 0.47, "0 to 0.3 eV": 0.34, "0 to 1.5 eV": 0.34}, "shares_at_the_fermi_level_percent": {"Sn 5p": 44, "Rh 4d": 27, "Ni 3d": 16, "Sn 5s": 8, "the rest": 5}, "states_at_the_fermi_level_per_eV_per_atom_of_its_element": {"Ni 3d": 0.42, "Rh 4d": 0.36, "Sn 5s": 0.052, "Sn 5p": 0.29}}, "ground_state": {"method": "r²SCAN", "program": "our DFT code", "energy_above_hull_meV_per_atom": 93, "magnetic_order": "none"}, "notes_on_the_results": {"notes": ["Within 1.5 eV of the Fermi level the density of states, per eV and atom and averaged over about 0.1 eV, is highest (2.02) at −1.45 eV. Within 1.5 eV of the Fermi level it is lowest (0.30) at +0.55 eV."]}, "run_times": {"this_property": ["Our DFT code, r²SCAN single point with density of states (7 atoms, 600 k-points, 4,332-point k-mesh for the density of states): 72 s on 16 vCPUs (Intel Xeon)."]}}